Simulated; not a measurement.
{"property": "binding energies and charge levels of a defect pair", "host": "4H-SiC", "formula": "SiC", "space_group": "P6_3mc", "defect": "O on a site of C next to an interstitial O", "symbol": "O_C–O_i", "method": "The defects' values and the gaps are calculated by DFT, and not measured. The main ones are the hybrid HSE06's, with r²SCAN's beside them where those were obtained. The program is the DFT code, a plane-wave PAW code, at 420 eV, with one mean-value k-point in each supercell. In every functional the cell is held at r²SCAN's lattice, and the host's sites and the distances between them are r²SCAN's. At each charge r²SCAN relaxed many starts in the small cell (sites, bonds made or broken, spins and random moves), and the best of those in the main cell. HSE06 then relaxed the best few at the charges that might be stable, with further starts where a carrier might settle on one atom. In the main cell the lowest states' energies add r²SCAN's change from that k-point to a 2×2×2 mesh. Charged cells have Kumagai and Oba's correction (Phys. Rev. B 89, 195205), by our own code, with the static permittivity. Band edges are the perfect crystal's in the same functional, a hybrid's from a coarse mesh plus r²SCAN's change to a fine one, and they aren't shifted to the measured gap. As a check of the size, r²SCAN's lowest structures were relaxed again in the large cell. There is no spin–orbit coupling, dispersion term or vibrational energy. Each run's spin is collinear and fixed. Open shells with no net spin were tried only on dangling bonds in a covalent crystal, or where some moments had turned over by themselves. Holes on separate anions were mostly tried only with parallel spins, so their net spin is undecided.", "known_error": "Against 60 measured levels of pairs, most of them in Si and none a deep one in an oxide, this method's HSE06 missed by 0.09 eV on average and by at most 0.42, so close levels or spins may be in the wrong order, and 14 of the 60 came out metastable or at or beyond a band's edge. Against 18 measured binding energies HSE06 missed by 0.21 eV on average and by at most 0.74, nearly always binding too strongly. Other functionals' values weren't checked against measurements. Levels in wide-gap oxides and nitrides are probably less sure, since they move with the share of exact exchange. The large cell moved about 95% of r²SCAN's levels and bindings by 0.09 eV or less, though it tends to move a layered host's further. Searching 61 defects again, with three times the random moves, found a lower state in HSE06 for 5 of them, by 0.2 to 0.5 eV, and at 7 of 183 stable charges.", "definitions": "The two parts are nearest neighbours of their kinds of site, and an interstitial lies beside its partner or on an atom beside it. A binding energy is the separate parts' energy less the pair's, so it's positive where they attract. At a fixed charge the parts share it in the cheapest way that their counted states allow, which may leave a hole (h⁺) or an electron (e⁻) to the crystal. At a given Fermi level each has its own stable charge, and electrons come and go at that level. A neutral defect is the lowest of its neutral state and its charged ones with their carriers given to the crystal, at the band's edge or self-trapped. Each charge has the lowest sites, shape and spin that were found for it, so a level may join states on unlike sites. Levels are thermodynamic. Stable charges, structures and unlabelled values are HSE06's. A level at or just beyond an edge is of a localised state, and may lie inside the real gap, above all where HSE06's is too narrow. Another functional's values are for the same charges, from its own valence band, and may lie outside its own gap. They're left out where no such state was obtained in it, or its lowest isn't counted. A state isn't counted if a carrier has over 30% of its weight spread on the far half of the atoms, so shallow, hydrogen-like levels are missing, and such a donor or acceptor shows as charged across the gap. Nor is one in which the host breaks down at an extreme charge, by joining its anions with more holes than the parts bring or by further atoms leaving their sites, though most that have a milder charge's shape do count, as do most pairs with v_O at +2. Such states weren't searched in full. A state's energy is its cell's less the perfect cell's, with its electrons exchanged at the valence band's top and no reservoir for its atoms. Its nearest atoms are in Å from its middle. An atom's moment is the spin in its share of the cell, which can be a neighbour's dangling bond's. A small v is a vacancy.", "notes_with_values_in_HSE06_unless_they_name_another_method": [], "band_gap_eV": {"HSE06": 3.14, "r2SCAN": 2.6}, "binding_energies": {"at_fixed_charge": [{"reaction": "O_C(+2) + O_i(0) → O_C–O_i(+2)", "binding_eV": {"HSE06": 1.01, "r2SCAN": 1.03, "r2SCAN_in_the_large_cell": 1.08}}, {"reaction": "O_C(0) + O_i(0) → O_C–O_i(0)", "binding_eV": {"HSE06": 4.63, "r2SCAN": 4.77, "r2SCAN_in_the_large_cell": 4.79}}], "by_fermi_level_in_HSE06": [{"fermi_level": "the valence band's top", "reaction": "O_C(+2) + O_i(+1) + e⁻ → O_C–O_i(+2)", "binding_eV": {"HSE06": 0.64}}, {"fermi_level": "mid-gap", "reaction": "O_C(+2) + O_i(0) + 2 e⁻ → O_C–O_i(0)", "binding_eV": {"HSE06": 3.32}}, {"fermi_level": "the conduction band's bottom", "reaction": "O_C(0) + O_i(-2) → O_C–O_i(0) + 2 e⁻", "binding_eV": {"HSE06": 3.33}}], "between_neutral_defects_in_HSE06": {"binding_eV": {"HSE06": 4.63}, "with_their_carriers_in_the_crystal": []}}, "stable_charges_in_HSE06": [2, 0], "charge_transition_levels": [{"transition": "(+2/0)", "above_valence_band_eV": {"HSE06": 0.42, "r2SCAN": -0.05, "r2SCAN_in_the_large_cell": -0.04}, "below_conduction_band_in_HSE06_eV": 2.72}], "levels_of_metastable_charges_between": [{"transition": "(+2/+1)", "above_valence_band_eV": {"HSE06": 1.94, "r2SCAN": 1.5}, "below_conduction_band_in_HSE06_eV": 1.2}], "parts_alone": {"O_C": {"stable_charges_in_HSE06": [2, 1, 0], "charge_transition_levels": [{"transition": "(+2/+1)", "above_valence_band_eV": {"HSE06": 2.12, "r2SCAN": 1.69, "r2SCAN_in_the_large_cell": 1.68}, "below_conduction_band_in_HSE06_eV": 1.02}, {"transition": "(+1/0)", "above_valence_band_eV": {"HSE06": 2.33, "r2SCAN": 1.97, "r2SCAN_in_the_large_cell": 1.96}, "below_conduction_band_in_HSE06_eV": 0.81}]}, "O_i": {"stable_charges_in_HSE06": [1, 0, -2], "charge_transition_levels": [{"transition": "(+1/0)", "above_valence_band_eV": {"HSE06": 0.37, "r2SCAN": 0.06, "r2SCAN_in_the_large_cell": 0.1}, "below_conduction_band_in_HSE06_eV": 2.77}, {"transition": "(0/-2)", "above_valence_band_eV": {"HSE06": 2.49, "r2SCAN": 2.01, "r2SCAN_in_the_large_cell": 2.01}, "below_conduction_band_in_HSE06_eV": 0.65}], "levels_of_metastable_charges_between": [{"transition": "(-1/-2)", "above_valence_band_eV": {"HSE06": 1.64, "r2SCAN": 1.19}, "below_conduction_band_in_HSE06_eV": 1.5}]}}, "states": [{"method": "HSE06, with r²SCAN's change to the finer mesh in its energy", "charge": 2, "stable_for_fermi_levels_eV": [0.0, 0.42], "net_spin_μB": 0, "structure": "One O lies 0.54 Å from a 4-fold site of C, with 3 Si at 1.80 to 1.82 Å and 1 O at 2.24 Å. One O lies between the sites, with 1 C at 1.44 Å and 1 Si at 1.59 Å. Those two atoms are 2.24 Å apart. Of the host's other atoms, these have drawn apart: Si–C from 1.89 to 2.66 Å.", "energy_eV": {"HSE06": -882.38}, "of_which_Kumagai_Oba_correction_eV": 0.762, "nearest_atoms": ["O 0.01 0.83 0.76", "O -0.01 -0.83 -0.76", "C 0.00 -1.82 -1.79", "Si 0.00 0.74 -1.06", "Si 1.62 1.33 1.40", "Si -1.61 1.32 1.40", "Si -0.01 -1.78 1.30", "Si 1.61 -2.54 -1.21", "Si -1.61 -2.55 -1.21"], "next_state_found": {"method": "HSE06", "higher_by_eV": {"HSE06": 0.43}, "net_spin_μB": 0, "structure": "One O lies between the sites, with 1 C at 1.41 Å and 2 Si at 1.58 to 2.10 Å. One O lies 0.33 Å from a 4-fold site of C, with 4 Si at 1.78 to 2.19 Å and 1 O at 2.23 Å. Those two atoms are 2.23 Å apart. Of the host's other atoms, these have drawn apart: Si–C from 1.89 to 2.72 Å."}}, {"method": "HSE06, with r²SCAN's change to the finer mesh in its energy", "charge": 1, "stable_for_fermi_levels_eV": null, "net_spin_μB": 1, "structure": "One O lies 0.70 Å from a 4-fold site of C, with 3 Si at 1.75 to 1.80 Å. One O lies between the sites, with 1 C at 1.43 Å and 1 Si at 1.58 Å. Those two atoms are 2.31 Å apart. Of the host's other atoms, these have drawn apart: Si–C from 1.89 to 2.69 Å. Its largest moments, in μB, are 0.46 on Si.", "energy_eV": {"HSE06": -880.441}, "of_which_Kumagai_Oba_correction_eV": 0.215}, {"method": "HSE06, with r²SCAN's change to the finer mesh in its energy", "charge": 0, "stable_for_fermi_levels_eV": [0.42, 3.14], "net_spin_μB": 0, "structure": "One O lies between the sites, with 2 Si at 1.61 to 1.62 Å. One O lies between the sites, with 2 Si at 1.61 to 1.62 Å. A 4-fold site of C is empty, 1.04 Å from the O and 1.08 Å from the O. Those two atoms are 2.13 Å apart.", "energy_eV": {"HSE06": -881.543}, "of_which_Kumagai_Oba_correction_eV": 0, "nearest_atoms": ["O 0.75 -0.41 -0.63", "O -0.75 0.42 0.64", "Si -1.73 -0.86 0.75", "Si 1.72 -0.99 0.52", "Si -0.12 1.91 0.75", "Si 0.14 -0.08 -2.09", "C -1.60 -0.94 2.60", "C 0.01 1.85 2.60", "C 1.61 0.91 -2.63", "C -1.59 2.74 -0.01", "C 3.20 -0.01 -0.02", "C 1.59 -2.75 -0.02", "C -3.19 0.00 -0.01", "C 0.01 -1.85 -2.62", "Si -0.03 0.01 3.10"], "next_state_found": {"method": "HSE06, with r²SCAN's change to the finer mesh in its energy", "higher_by_eV": {"HSE06": 0.25}, "net_spin_μB": 0, "structure": "One O lies between the sites, with 2 Si at 1.61 to 1.62 Å and 1 O at 2.11 Å. One O lies 0.93 Å from a 4-fold site of C, with 2 Si at 1.62 to 1.63 Å and 1 O at 2.11 Å. Those two atoms are 2.11 Å apart."}}], "search": {"charges_tried": [-2, -1, 0, 1, 2, 3, 4], "r2SCAN_relaxations_in_the_small_cell": 471, "r2SCAN_relaxations_in_the_main_cell": 28, "HSE06_relaxations": 5}, "host_crystal": {"lattice": "relaxed in r²SCAN", "primitive_cell_Å": ["3.0775 0.0000 0.0000", "-1.5388 2.6652 0.0000", "0.0000 0.0000 10.0765"], "atoms_Å": ["Si 0.0000 0.0000 10.0762", "Si 0.0000 0.0000 5.0380", "Si 0.0000 1.7768 2.5194", "Si 1.5388 0.8884 7.5577", "C 0.0000 0.0000 1.8885", "C 0.0000 0.0000 6.9268", "C 0.0000 1.7768 4.4143", "C 1.5388 0.8884 9.4526"], "static_permittivity_in_r2SCAN_xx_yy_zz": [9.7, 9.7, 10.4], "supercells": {"small": {"atoms": 96, "nearest_image_Å": 10.7}, "main": {"atoms": 160, "nearest_image_Å": 12.3, "matrix": [[0, 4, 0], [2, -1, -1], [-5, -2, 0]], "k_point": [0.188, 0.145, 0.25]}, "large": {"atoms": 320, "nearest_image_Å": 15.9}}}, "run_times": ["search of many r²SCAN relaxations, four at a time, in the small cell, 12 runs (96 to 97 atoms): 826 to 1,219 s each on 16 vCPUs (AMD EPYC).", "r²SCAN relaxation, in the main cell, 29 runs: 28 to 108 s each on 8 vCPUs (AMD EPYC, Intel Xeon).", "HSE06 band edges, in the primitive cell (8 atoms): 8 s on 32 vCPUs (AMD EPYC).", "r²SCAN band edges, in the primitive cell, 2 runs (8 atoms): 6 to 10 s each on 32 vCPUs (AMD EPYC).", "HSE06 relaxation, in the main cell, 6 runs: 5 to 10 s each on one H100.", "r²SCAN single point, in the main cell on 2×2×2 k-points, 15 runs: 30 to 95 s each on 16 vCPUs (AMD EPYC).", "r²SCAN single point, in the main cell, 4 runs: 20 to 39 s each on 8 vCPUs (AMD EPYC).", "r²SCAN relaxation, in the large cell: 31 s on 32 vCPUs (AMD EPYC).", "r²SCAN relaxation, in the large cell, 2 runs: 4 s each on one H100."]}